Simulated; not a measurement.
{"formula": "Sc2MgIr3", "space_group": "Cmmm", "property": "optical response and colour of a metal", "method": {"name": "r²SCAN", "program": "dft", "known_error": "In our tests on 21 metals, its reflectance near 633 nm missed the measured one by 4 percentage points in the median, but by 19 to 28 in copper, TiN and AuAl₂, and in an earlier test by 38 in VN."}, "notes": ["The spectrum is that of independent particles, without local fields or spin–orbit coupling. The free electrons' damping isn't calculated, but taken as 0.1 eV. The transitions between bands are smeared by 0.1 eV, and their lifetimes, which would smooth peaks and dips, are left out.", "A reflectance is a flat surface's at normal incidence, and the colour is that of its mirror reflection in daylight. They and ε are means over polarisations. The film is free-standing and has that mean ε, and the sunlight is AM1.5G. The sphere is far smaller than the wavelength, and a value for a range is a mean over photon energy.", "The lowest plasmon is taken as the first energy at which ε₁ rises through zero with an ε₂ under 2, or under 5 if that zero is sharp. The strongest peak of energy loss can lie far higher. Over 8 eV ε₁ often grazes zero, so the plasmon can be many eV wide, and another zero could have counted. Its energy hasn't been tested against measurement."], "values": {"unscreened_plasma_energy_of_free_electrons_eV": 6.38, "least_unscreened_plasma_energy_over_polarisations_eV": 6.26, "polarisation_of_plasmon_and_onset": "none, as they are those of the mean ε", "lowest_plasmon_eV": 12.23, "interband_onset_eV": null, "reflectance_percent": {"450 nm": 42, "550 nm": 54, "633 nm": 62, "650 nm": 63}, "permittivity_at_633_nm": {"ε1": -8.1, "ε2": 16}, "interband_ε2": {"0.5 eV": 55, "0.75 eV": 17, "1 eV": 11, "1.25 eV": 23, "1.5 eV": 26, "2 eV": 14, "3 eV": 7.9, "5 eV": 15}, "plasmonic_quality_−ε1/ε2_at_633_nm": 0.52, "colour_CIELAB": {"L*": 79, "a*": 2, "b*": 13, "C*": 13}, "sunlight_absorbed_by_an_opaque_piece_percent": 38, "daylight_through_a_10_nm_film_percent": 33, "width_of_hyperbolic_range_eV": 0.0, "absorption_of_a_small_sphere_in_water_um2_per_um3": {"400 to 700 nm": 22, "700 to 1350 nm": 5.5}, "mean_interband_ε2_from_800_to_2500_nm": 22}, "structure": {"cell": {"a": 4.469, "b": 13.38, "c": 3.198}, "sites": [["Sc", "4i", 0, 0.3365, 0], ["Mg", "2a", 0, 0, 0], ["Ir", "2c", 0.5, 0, 0.5], ["Ir", "4j", 0, 0.167, 0.5]], "relaxed_in": "r²SCAN", "starting_structure": "a calculated one from the Alexandria database"}, "ground_state": {"method": "r²SCAN", "program": "dft", "energy_above_hull_meV_per_atom": 0, "magnetic_order": "none"}, "notes_on_the_results": {"notes": ["The free electrons' plasma energy is 6.38 eV (6.5 along a, 6.4 along b and 6.3 along c). The mean ε₁ first rises through zero at 2.83 eV, but with an ε₂ of 8.6 that is too damped to count as a plasmon. The lowest zero that is sharp, or has little loss, is the plasmon at 12.23 eV.", "Up to 8 eV, the mean ε₂ of the transitions between bands has local peaks of 26 at 1.4 eV and 16 at 4.4 eV. It is already over 1 at 0.3 eV, the lowest energy that is looked at, so no onset is given. A clear window, in which it stays under 1 just above the plasmon, is looked for only where the plasmon lies under 5 eV.", "Between 0.5 and 5 eV, a small sphere of it in water absorbs with its most prominent peak at 2.84 eV, where its cross-section for each volume is 30 μm² per μm³ and ε is −0.48 + 8.5i for the polarisation that absorbs most. The sphere's plasmon needs ε₁ near −3.5 and a small ε₂.", "From 4.55 eV to 4.75 eV, ε₁ is negative for one polarisation and positive for another, and that is the widest of several such stretches. But to count as hyperbolic it has to be larger in size than ε₂ in both, and no such range is 0.05 eV wide. Within that stretch it comes nearest at 4.64 eV, where ε is −0.33 + 14i along a, 0.92 + 15i along b and −0.66 + 15i along c."]}, "run_times": {"this_property": ["r²SCAN single point with independent-particle optics (6 atoms, 640 k-points, 55 empty bands): 34 min on 4 vCPUs (AMD EPYC)."]}}